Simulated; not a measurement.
{"formula": "CuInHfS3", "space_group": "P2_1/m", "property": "relaxed structure and formation energy", "method": {"name": "r²SCAN", "program": "dft", "known_error": "On compounds other than oxides and halides in our tests, it missed measured formation enthalpies by 0.06 eV per atom and volumes by 1.6% on average. Its competing phases and elements may have used any of our builds. Put on one zero, their energies agreed within 0.13 meV per atom in nine of ten, but about one magnetic run in fifty ended in another state."}, "notes": ["A learned potential took the relaxation's first steps, and DFT finished it. No distortion of lower symmetry was looked for, except any that an order of spins or orbitals brings, so the crystal may be unstable against one.", "The values with spin–orbit coupling rest on a further run, with no atom moved. All the others leave it out.", "The hull is built from a list of measured and predicted phases of these elements, in the same method. Most of those were relaxed by a learned potential and then loosely by DFT, which in a few left the potential's cell as it was.", "In our tests the cohesive energies of 22 transition metals missed by 0.4 eV per atom on average, and a compound carries its elements' errors in proportion.", "A label such as S1 counts that element's sites, in the structure's order.", "Our list of phases has no other structure of this formula, so none was compared.", "r²SCAN puts Cu's and Ag's filled d levels too high, so such a compound's gap is typically 0.6 to 1.1 eV too narrow, and can close."], "values": {"formation_energy_eV_per_atom": -1.084, "energy_above_hull_meV_per_atom": 53, "cohesive_energy_eV_per_atom": 4.67, "band_gap_eV": 0.84, "gap_is_direct": false, "least_direct_gap_eV": 0.86, "density_g_per_cm3": 5.7, "volume_Å3_per_atom": 21.98, "magnetic_order": "none", "formation_energy_with_spin_orbit_eV_per_atom": -1.08, "band_gap_with_spin_orbit_eV": 0.84, "least_direct_gap_with_spin_orbit_eV": 0.86, "dimensions_of_bonding": 3, "is_polar": false, "nearest_neighbours_Å": {"Cu–S": 2.3, "Hf–S": 2.49, "In–S": 3.15}, "neighbours": {"Cu": "4 S (1 at 2.30, 2 at 2.35 and 1 at 2.39 Å), 2 Cu at 2.61 Å and 2 Hf at 2.99 Å [CuS₄ tetrahedron, angles 104 to 113°]", "In": "7 S at 3.15 to 3.29 Å, 3 Cu (1 at 3.67 and 2 at 3.70 Å) and 2 In at 3.70 Å", "Hf": "6 S at 2.49 to 2.63 Å, 2 Cu at 2.99 Å and 2 Hf at 3.70 Å [HfS₆ octahedron, angles 83 to 97°]", "S1": "1 Cu at 2.30 Å, 2 Hf at 2.55 Å and 3 In (1 at 3.27 and 2 at 3.29 Å)", "S2": "3 Hf (2 at 2.58 and 1 at 2.63 Å) and 2 In at 3.22 Å", "S3": "3 Cu (2 at 2.35 and 1 at 2.39 Å), 1 Hf at 2.49 Å and 2 In at 3.15 Å"}, "lowest_mixture_of_other_formulas": [{"formula": "HfS2", "space_group": "P-3m1", "share_of_atoms": 0.5, "formation_energy_eV_per_atom": -1.804, "structure_is_from": "the Materials Project"}, {"formula": "InS", "space_group": "P6_3/mmc", "share_of_atoms": 0.333, "formation_energy_eV_per_atom": -0.707, "structure_is_by_analogy": true}, {"formula": "Cu", "share_of_atoms": 0.167}], "energy_above_that_mixture_meV_per_atom": 53}, "structure": {"cell": {"a": 8.525, "b": 3.699, "c": 8.948, "beta": 110.8}, "sites": [["Cu", "2e", 0.08, 0.25, 0.1018], ["In", "2e", 0.2175, 0.25, 0.7574], ["Hf", "2e", 0.6837, 0.25, 0.6611], ["S", "2e", 0.124, 0.25, 0.3704], ["S", "2e", 0.5316, 0.25, 0.3493], ["S", "2e", 0.784, 0.25, 0.9584]], "relaxed_in": "r²SCAN", "before_relaxation": {"source": "a calculated one from the Alexandria database", "space_group": "P2_1/m", "cell": {"a": 8.564, "b": 3.707, "c": 9.027, "beta": 111.14}, "sites": [["Cu", "2e", 0.0817, 0.25, 0.1029], ["In", "2e", 0.2147, 0.25, 0.7559], ["Hf", "2e", 0.6828, 0.25, 0.6616], ["S", "2e", 0.1251, 0.25, 0.3707], ["S", "2e", 0.5324, 0.25, 0.3506], ["S", "2e", 0.7824, 0.25, 0.9582]]}}, "notes_on_the_results": {"notes": ["Through its 4 S, Cu shares edges with 2 Cu, 3 In and 2 Hf, and corners with 2 Cu (Cu–S–Cu 104°), 3 In and 1 Hf. Through its 7 S, In shares faces with 2 In, edges with 3 Cu, 2 In and 4 Hf, and corners with 3 Cu and 6 Hf. Through its 6 S, Hf shares edges with 2 Cu, 4 In and 4 Hf, and corners with 1 Cu and 6 In.", "The formation energy is relative to fcc Cu, tetragonal In, hcp Hf and orthorhombic S₈.", "The InS in the mixture lies 5 meV per atom below a measured form, which is in space group Pnnm (COD 1540925).", "No moments survive from a start with parallel spins.", "The band gap is indirect, from the zone-boundary point k = (0.5, 0, −0.5) to the zone-boundary point k = (0.5, 0, 0). The least direct gap lies at the zone-boundary point k = (0.5, 0, −0.5). Here k is in the reciprocal axes of the conventional cell."]}, "run_times": {"relaxation_and_ground_state": ["The learned potential PET-MAD, first guess at the structure, which DFT may not use (12 atoms): 14 s on 4 vCPUs (AMD EPYC).", "r²SCAN single point, 2 runs (12 atoms): 20 s (48 k-points) and 28 s (36 k-points, spin-polarised) on 4 vCPUs (Intel Xeon).", "r²SCAN single point (12 atoms, 192 k-points): 10 s on 16 vCPUs (Intel Xeon).", "r²SCAN relaxation, 2 runs (12 atoms): 7 s (144 k-points, 2 steps) and 25 s (72 k-points, 8 steps) on 16 vCPUs.", "r²SCAN single point with band energies, 2 runs (12 atoms, 100 k-points): 6 s (bands at 38 k-points) and 14 s (bands at 155 k-points) on 16 vCPUs (AMD EPYC).", "r²SCAN+SOC single point with band energies (12 atoms, 48 k-points, bands at 13 k-points): 9 s on 16 vCPUs (AMD EPYC).", "Together these used 23 vCPU-minutes."]}}